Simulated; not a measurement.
{"formula": "ScNbO4", "space_group": "P2/c", "property": "Seebeck coefficient against doping and temperature", "of": {"carriers": "electrons"}, "method": {"name": "Boltzmann equation at a constant relaxation time, on HSE06's bands with spin–orbit coupling, as our own script fitted them to its levels and r²SCAN's", "program": "The DFT code and BoltzTraP2 26.3.1", "known_error": "In our only tests with gaps over 1 eV in r²SCAN, on three oxides and TiCoSb, whose gaps reach 2.2 eV, it fell short of all 14 measured coefficients, typically by a third."}, "notes": ["BoltzTraP2 interpolated the bands from 329 k-points that symmetry leaves distinct, and misses further points near the edges by about 2 meV.", "Each mass is that of one parabolic band with as many electrons and the same conductivity or Seebeck coefficient.", "The values without an axis are for grains of all orientations side by side. In so low a symmetry the axes are the conductivity's principal ones, which are found anew at each doping and temperature.", "While one sign of carrier conducts, the coefficient depends on how the relaxation time changes with energy, and not on its length. The second set of values has scattering in proportion to the density of states, which in doped crystals missed measurements by more, nearly always falling short, and sometimes had the wrong sign.", "Doping only moves the Fermi level in the static crystal's bands, which is crude at 10²¹ per cm³. Phonon drag and polarons are left out, and whether the crystal can be so doped or so heated isn't calculated.", "The remaining notes are on the crystal's structure and ground state.", "In a wide-gap oxide of Ti, V, Nb, Ta, Mo or W, the gap in r²SCAN is typically 0 to 15% below the measured edge of absorption, by our tests."], "caution": "Some of these results are doubtful; see the notes after them.", "structure": {"cell": {"a": 4.822, "b": 5.688, "c": 5.092, "beta": 91.07}, "sites": [["Sc", "2e", 0, 0.1824, 0.25], ["Nb", "2f", 0.5, 0.6839, 0.25], ["O", "4g", 0.2361, 0.1144, 0.5927], ["O", "4g", 0.2815, 0.3938, 0.0622]], "relaxed_in": "r²SCAN", "starting_structure": "a calculated one from the Materials Project"}, "values": {"net_doping_per_cm3": [1e+18, 1e+19, 1e+20, 1e+21], "seebeck_coefficient_microvolt_per_K": {"300 K": [-622, -426, -247, -137], "600 K": [-780, -582, -388, -210], "900 K": [-836, -638, -440, -247]}, "seebeck_coefficient_with_scattering_by_density_of_states_microvolt_per_K": {"300 K": [-517, -321, -138, -28], "600 K": [-649, -451, -257, -95], "900 K": [-731, -533, -336, -154]}, "seebeck_coefficient_by_axis_microvolt_per_K": {"best conducting": {"300 K": [-610, -414, -234, -131], "600 K": [-773, -576, -383, -225], "900 K": [-850, -652, -455, -261]}, "second": {"300 K": [-619, -423, -243, -153], "600 K": [-799, -601, -403, -204], "900 K": [-827, -628, -431, -237]}, "third": {"300 K": [-645, -449, -273, -128], "600 K": [-769, -571, -376, -199], "900 K": [-827, -629, -432, -239]}}, "conductivity_over_relaxation_time_1e18_per_ohm_m_s": {"300 K": [0.013, 0.13, 1.2, 11], "600 K": [0.0096, 0.095, 0.94, 8.6], "900 K": [0.0073, 0.073, 0.72, 6.8]}, "conductivity_over_relaxation_time_by_axis_1e18_per_ohm_m_s": {"best conducting": {"300 K": [0.016, 0.16, 1.5, 12], "600 K": [0.011, 0.11, 1.0, 9.8], "900 K": [0.0084, 0.084, 0.84, 8.1]}, "second": {"300 K": [0.012, 0.12, 1.2, 10], "600 K": [0.0093, 0.093, 0.93, 8.6], "900 K": [0.0072, 0.072, 0.71, 6.6]}, "third": {"300 K": [0.0099, 0.098, 0.97, 9.8], "600 K": [0.0087, 0.087, 0.85, 7.6], "900 K": [0.0063, 0.063, 0.63, 5.8]}}, "fermi_level_above_the_conduction_band_bottom_eV": {"300 K": [-0.11, -0.05, 0.01, 0.11], "600 K": [-0.31, -0.19, -0.07, 0.06], "900 K": [-0.55, -0.37, -0.19, 0.0]}, "conductivity_mass_in_electron_masses": {"300 K": [2.2, 2.2, 2.3, 2.7], "600 K": [3.0, 3.0, 3.0, 3.3], "900 K": [3.9, 3.9, 3.9, 4.1]}, "seebeck_mass_in_electron_masses": {"300 K": [2.7, 2.7, 3.1, 5.4], "600 K": [4.6, 4.6, 4.7, 5.2], "900 K": [4.7, 4.7, 4.7, 4.8]}, "highest_power_factor_over_relaxation_time_1e10_W_per_m_K2_s": {"300 K": 20, "600 K": 38, "900 K": 42}, "doping_at_that_power_factor_per_cm3": {"300 K": 1e+21, "600 K": 1e+21, "900 K": 1e+21}, "seebeck_coefficient_at_that_power_factor_microvolt_per_K": {"300 K": -137, "600 K": -210, "900 K": -247}, "gap_of_these_bands_eV": 5.13}, "ground_state": {"method": "r²SCAN", "program": "dft", "energy_above_hull_meV_per_atom": 0, "magnetic_order": "none"}, "notes_on_the_results": {"notes": ["The bands are r²SCAN's, corrected by a fit to HSE06's own levels at 45 k-points. Near the edges the fit misses a point that is left out of it by about 6 meV, on average.", "The bands have a gap of 5.13 eV, against a gap of 4.00 eV in r²SCAN with spin–orbit coupling.", "Within 0.3 eV of their bottom, the conduction bands have minima at Γ (one valley), at a point near k = (0.4, 0, 0.44) (2 valleys, 0.08 eV higher), at Γ (one valley, 0.10 eV higher) and at a point near k = (0.49, 0.5, −0.28) (2 valleys, 0.18 eV higher). Here k is in the reciprocal axes of the conventional cell. Valleys with a barrier of under 15 meV between them count as one.", "The highest power factor is sought among the dopings of 10¹⁷ to 10²¹ per cm³ that give the coefficient the carriers' own sign, and leave the Fermi level within 0.5 eV of the gap. At 300, 600 and 900 K it is still rising at one of those limits."]}, "run_times": {"this_property": ["r²SCAN+SOC single point with band energies, 7 runs (12 atoms, 72 k-points): from 12 s (bands at 19 k-points) to 47 s (bands at 93 k-points) on 16 vCPUs (AMD EPYC), summing to 3.0 min.", "Gaussian-process model of a hybrid's correction to the bands, 3 runs: 2 to 3 s each on 4 vCPUs (Intel Xeon), summing to 7 s.", "HSE06+SOC single point with band energies, 2 runs (12 atoms, 36 k-points, light settings): 3.3 min (bands at 13 k-points) and 4.4 min (bands at 18 k-points) on 16 vCPUs (AMD EPYC).", "BoltzTraP2, band interpolation and Boltzmann transport (12 atoms, 14 bands, 329 irreducible k-points): 9 s on 4 vCPUs (Intel Xeon).", "BoltzTraP2, band interpolation and search for valleys (12 atoms, 14 bands, 329 irreducible k-points): 4 s on 4 vCPUs (Intel Xeon).", "Together these used 2.9 vCPU-hours."]}}